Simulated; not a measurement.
{"formula": "Cu2HfTe3", "space_group": "C2/m", "property": "point defect", "of": {"defect": "Cr on Hf's site"}, "method": {"name": "r²SCAN supercell at one k-point, searched from several starting structures in PBEsol, corrected for its size, and set against HSE06's band edges", "program": "VASP 6.6.1, with our DFT code for the band edges and the permittivity, and pydefect 0.10.1 for the correction", "known_error": "Twenty-nine levels of Ti to Cu, nearly all in tetrahedral semiconductors, were 0.2 eV from measured ones on average, but both in gaps of over 3.5 eV were 0.8 too high; formation energies were 0.5 eV off for Schottky and Frenkel pairs, nearly all in halides, and a like calculation of neutral oxygen vacancies was 0.8 eV off."}, "notes": ["Charges from +2 to −4 were calculated, in a supercell of 48 atoms whose images lie 11.0 Å apart. There, at one mean-value k-point, away from Γ, VASP relaxed 40 defect structures with PBEsol, and then, with r²SCAN, the best at each charge that the defect held. A relaxation stops, often at its first step in the second functional, once it is predicted to gain under 4 meV more in the first or 8 meV in the second, and that gain is counted. One that runs out of steps may have up to 50 meV left. The size correction (after Kumagai and Oba) uses a static permittivity of 11 to 22 by axis, from our DFT code's perturbation theory with r²SCAN. That functional gives this crystal a direct gap of only 0.42 eV, so the permittivity is a rough one, from a coarse k-mesh that avoids the points of high symmetry.", "Where Cr has a partly filled d or f shell, its levels are less sure, since r²SCAN misplaces such a shell.", "Only the nearest neighbours are listed, so longer bonds may be left out.", "The remaining notes are on the crystal's structure and ground state.", "The ground state's two gaps alone don't show whether spin–orbit coupling has inverted the bands.", "r²SCAN puts Cu's and Ag's filled d levels too high, so such a compound's gap is typically 0.6 to 1.1 eV too narrow, and can close."], "caution": "Some of these results are doubtful; see the notes after them.", "values": {"host_band_gap_eV": 0.55, "stable_charges": [0, -1], "further_charges_may_be_stable": true, "transition_levels": [{"charges": "0/-1", "above_valence_band_eV": null, "below_conduction_band_eV": null}], "formation_energy_with_fermi_level_at_valence_band_top_eV": {"0": null, "-1": 0.63, "-2": 1.63}, "formation_energy_with_fermi_level_in_mid_gap_eV": 0.36, "growth_for_these_energies": {"favours_the_defect": "most", "chemical_potentials_from_elements_at_0_K_eV": {"Cr": -1.11, "Hf": -2.85}, "in_equilibrium_with": ["solid Cu₇Te₄ from OQMD", "solid CuTe from our own calculations", "solid CuCr₂Te₄ from the Materials Project"]}, "unpaired_electrons": {"-1": 3}}, "structure": {"cell": {"a": 20.421, "b": 4.079, "c": 7.314, "beta": 98.89}, "sites": [["Cu", "4i", 0.0487, 0, 0.1492], ["Cu", "4i", 0.2859, 0, 0.5752], ["Hf", "4i", 0.3535, 0, 0.9469], ["Te", "4i", 0.0807, 0, 0.8226], ["Te", "4i", 0.2496, 0, 0.2176], ["Te", "4i", 0.4152, 0, 0.6389]], "relaxed_in": "r²SCAN", "starting_structure": "a measured one from the Crystallography Open Database"}, "ground_state": {"method": "r²SCAN", "program": "our DFT code", "energy_above_hull_meV_per_atom": 0, "magnetic_order": "none"}, "notes_on_the_results": {"notes": ["Aligned by the mean electrostatic potential, HSE06's valence-band top lies 0.30 eV below r²SCAN's, and its conduction-band bottom 0.03 eV above r²SCAN's, whose gap is 0.21 eV with the supercell's settings. These values leave out spin–orbit coupling, which narrows the ground state's gap by 0.10 eV. Unless it is said below, a deep level stays put while those edges move, so its depth changes by that edge's shift.", "The level (0/−1) isn't given: a further hole may well be held like the one before it, but this method can't show how deeply. It isn't known whether the defect can turn positive.", "At a charge of −1, with three unpaired electrons and 87% of the atoms' spin on one Cr, it has 6 Te at 2.72 to 2.97 Å and 3 Cu at 2.85 to 3.29 Å, where Hf had 6 Te at 2.74 to 3.12 Å and 3 Cu at 2.85 to 3.01 Å.", "These further numbers aren't settled. By r²SCAN's own states, at +2, 0, −1, −2, −3 and −4, (0/−1) lies 0.15 eV inside the valence band. A carrier in a wide orbital is counted from its band edge there, and moves with it from r²SCAN to HSE06. The energy of so spread a hole depends on the cell. At its one k-point, the perfect crystal's highest filled level lies 0.38 eV below the valence-band top.", "These numbers aren't settled, and are only for information. With the Fermi level at the valence-band top, the formation energy came out at 0.61 eV or less at a charge of 0. A bound isn't a run's energy, but that of the next charge with a weakly bound carrier added.", "With the Fermi level at the valence-band top, the formation energy is 3.17 eV at a charge of +2, 3.06 eV at −3 and 6.76 eV at −4. By these runs those charges are never stable, and in a larger cell the defect may not keep them."]}, "run_times": {"this_property": ["Our DFT code, r²SCAN single point (12 atoms, 36 k-points): 8 s on 4 vCPUs (AMD EPYC 9R45).", "Our DFT code, HSE06 single point with band energies, 3 runs (12 atoms, 64 k-points): from 3.5 min (bands at 3 k-points) to 6.2 min (bands at 10 k-points) on 16 vCPUs (AMD EPYC), summing to 15 min.", "Our DFT code, HSE06 single point (12 atoms, 64 k-points): 3.0 min on 16 vCPUs (AMD EPYC).", "Our DFT code, r²SCAN single point with band energies (12 atoms, 80 k-points, bands at 4 k-points): 13 s on 4 vCPUs (Intel Xeon 6975P-C).", "Our DFT code, r²SCAN DFPT permittivity and Born charges with their ground state (12 atoms, 36 k-points): 3.2 min on 16 vCPUs (AMD EPYC).", "Our DFT code, r²SCAN DFPT Γ-point phonons with their ground state (12 atoms, 36 k-points): 29 min on 16 vCPUs (Intel Xeon).", "pydefect, finite-size charge corrections, 41 runs: 2 to 3 s each on 4 vCPUs (AMD EPYC), summing to 1.8 min.", "Its runs, timed or not, include those on the perfect crystal, and any on an element, but not those behind its hull of competing phases."]}}